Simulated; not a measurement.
{"formula": "Ge5As2Te8", "space_group": "P-3m1", "property": "barrier to an atom's migration", "of": {"atom": "Te", "mechanism": "vacancy", "path": "the easiest"}, "method": {"name": "r²SCAN+rVV10 in a supercell, on paths from nudged elastic bands in the learned potential PET-MAD", "program": "The DFT code, with UPET 0.3.1 and ASE 3.30 for the paths"}, "notes": ["The barrier is the least energy, above the lowest form of one isolated vacancy, at which the hops that were found join into an endless path. The energy to make the vacancy, its binding to other defects, and zero-point motion are left out.", "The supercell has 60 atoms and repeats every 8.3 Å, with the crystal's lattice held. The vacancy is neutral, since the crystal comes out as a metal. If the real one has a gap, its vacancy may be charged, and have another barrier.", "The potential's own figures and the size corrections come from structures that the learned potential PET-MAD relaxed and DFT didn't. The potential was trained on r²SCAN.", "Each energy has its own size correction, for the strain between the defect and its periodic copies, which the potential finds in a cell of 240 atoms.", "Within one search, any second potential only recalculates the energies, with no atom moved, and its figures aren't given here.", "An element's sites are numbered in the order in which the structure lists them.", "The search follows a limited number of forms and hops, and can miss a lower path.", "Fixed settings of the search for hops, unless a run says otherwise: BFGS relaxes the defect's forms to 0.015 eV/Å or for 150 steps, whichever comes first. Each hop is first relaxed halfway along, in up to 5 of the roomiest ways past the atoms in between. Only hops that may bear on a barrier, and a few more, get a band, by one of those ways. Another way gets one only if its middle lies below that band's top, so a lower way can be missed. A band starts with 5 to 9 images between its ends, and has springs of 1 eV/Å² and the improved tangent. FIRE moves it to 0.3 eV/Å or for 25 steps, and then, with its top image climbing and looser limits for the others, to 0.04 eV/Å or for 80 steps. A band that passes a resting place is split there. A top image that hasn't settled is then moved on its own, by BFGS. A hop is given up if its ends relax to other places, if over 0.12 eV/Å is left on its top image, or if an atom jumps over 2.2 Å between images. In a larger cell BFGS relaxes each form and saddle to 0.01 eV/Å or for 110 steps, with a saddle kept from moving along its band. Any band still running 120 minutes into the search is stopped, and so is any relaxation at 180 minutes.", "Fixed settings of DFT's correction of a hop: it takes up to 10 quasi-Newton steps, which start from the potential's force constants and move no atom over 0.2 Å. They end once the next is predicted to change the energy by under 0.02 eV, or 0.06 after the last that is allowed, and that change is added. A saddle whose first forces reach 0.15 eV/Å (rms) is also tested by a step off it, if any step is left.", "The values leave out spin–orbit coupling."], "caution": "Some of these results are doubtful; see the notes after them.", "values": {"barrier_eV": 1.01, "path_crosses_the_crystal": "in the ab plane", "hops_calculated_in_DFT": [{"between": "Te3 and Te3", "length_Å": 3.82, "saddle_above_the_lowest_form_eV": 1.01}], "neighbours_of_the_moving_atom": {"at_the_limiting_saddle": "1 As at 2.62 Å and 4 Te at 3.40 to 3.85 Å", "nearest_other_atom_there": "As at 3.62 Å", "nearest_As_there_had_they_not_moved": "3.41 Å", "nearest_As_when_it_is_on_its_lattice_site": "3 at 2.84 Å"}, "size_correction_in_the_barrier_eV": 0.09, "by_the_learned_potential_alone": {"barrier_eV": null, "energies_along_the_limiting_hop_without_size_correction_eV": [0.0, 0.09, 0.38, 0.47, 0.73, 0.63, 0.44, 0.15, 0.0], "limiting_hop_bows_by_Å": 0.3}}, "structure": {"cell": {"a": 4.149, "c": 27.005}, "sites": [["Ge", "1a", 0, 0, 0], ["Ge", "2d", "1/3", "2/3", 0.1286], ["Ge", "2d", "1/3", "2/3", 0.7424], ["As", "2c", 0, 0, 0.3884], ["Te", "2c", 0, 0, 0.1922], ["Te", "2d", "1/3", "2/3", 0.3201], ["Te", "2d", "1/3", "2/3", 0.5552], ["Te", "2d", "1/3", "2/3", 0.9359]], "relaxed_in": "r²SCAN+rVV10", "starting_structure": "a calculated one from the Materials Project"}, "ground_state": {"method": "r²SCAN+rVV10", "program": "dft", "energy_above_hull_meV_per_atom": 37, "magnetic_order": "none"}, "notes_on_the_results": {"notes": ["In PET-MAD the perfect supercell is slightly unstable: relaxed from small random shifts, its atoms end up to 0.21 Å from their sites, and its energy falls by 4.8 meV per atom, or 0.29 eV in all. The hops are those of the distorted supercell, with one of each kind standing for the rest.", "As the potential relaxes it, without DFT, the vacancy is lowest at Te3. It is 0.23 eV higher at Te4, 0.27 eV higher at Te2 and 0.31 eV higher at Te1.", "On the potential's vacancy and saddle, r²SCAN+rVV10 found forces of 0.09 eV/Å (rms). Relaxing them in r²SCAN+rVV10 moved atoms by up to 0.39 Å. That took 1 step for the vacancy and 5 steps for the saddle.", "Of 10 candidate hops, the potential has a finished band for 9. With no correction for the cell's size, it has the limiting hop's top at 0.73 eV. The lowest hops that this calculation left to the potential are one from Te3 to Te3, of 4.15 Å along a, with its top at 0.62 eV; one from Te3 to Te2, of 4.13 Å, at 1.56 eV; one from Te4 to Te4, of 4.15 Å along a, at 1.88 eV. Those with no finished band include one from Te3 to Te3, of 5.64 Å, whose roughly relaxed middle lies at 2.44 eV.", "No barrier is given for all three directions, since DFT moves the saddle's atoms so far from the learned potential's places that it may be another one.", "The potential's own barrier has no value, since the top of a hop that may decide the barrier changes from 0.62 to 1.03 eV between supercells of 60 and 240 atoms. Taken as they stand, its energies give 0.82 eV.", "The remaining notes are on the crystal's structure and ground state.", "Learned potentials relaxed some other structures of this formula and put them higher, and DFT didn't calculate them, so one may still be lower.", "The ground state's bands, in r²SCAN+rVV10, touch or overlap only slightly, and that functional can close a real gap."]}, "run_times": {"this_property": ["The learned potential PET-MAD, relaxations and nudged elastic bands for a vacancy's hops, then single points of the smaller cell in PET-OMat (59 atoms, at least 9 paths, minima and saddles relaxed again with 239 atoms): 7.4 min on 16 vCPUs (AMD EPYC).", "The learned potential PET-MAD, finite-difference Hessian to precondition DFT's steps, 2 runs (59 atoms): 40 s each on 4 vCPUs (AMD EPYC).", "r²SCAN+rVV10 single point, 8 runs (59 atoms, 50 k-points): 2.3 to 3.6 min each on 16 vCPUs (AMD EPYC), summing to 21 min.", "Together these used 7.7 vCPU-hours."]}}